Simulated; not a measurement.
{"formula": "C12H16I3KMnO15", "space_group": "P1", "property": "surface energy and band edges", "of": {"face": "(0 1 -1)", "terminations": ["I (out of CHO3I), with Mn at 1.45 Å beneath it as cut", "H, with H at 0.24 Å, H at 0.74 Å, HO2 at 0.90 Å, CHO3 (out of CHO3I) at 1.36 Å and C at 1.58 Å beneath it as cut"]}, "method": {"name": "r²SCAN+U+rVV10 (U = 1.7 eV on Mn) on a slab", "program": "dft"}, "notes": ["The cut isn't flat, but goes round some atoms.", "The cut breaks 3.8 Mn–O (2.16 to 2.36 Å) and 1.3 K–O (2.85 Å) bonds per nm², besides 2.5 H···O (1.61 to 1.76 Å) hydrogen bonds, for the two new faces together.", "The slab's two sides differ, so its energy and stress are their means, and any pair of numbers is in the order of the terminations.", "With a U, the d or f electrons at a face may have several states, and no other was sought.", "The slab is bare and stoichiometric. A learned potential (PET-OMat) chose its cut.", "The values leave out spin–orbit coupling.", "The remaining notes are on the crystal's structure and ground state.", "In our tests on oxides of divalent Mn or Ni, the gap in r²SCAN with a U was mostly too narrow, by up to 1.8 eV.", "With spin–orbit coupling a gap in r²SCAN+U+rVV10 is usually too narrow, so it needn't be nearer the real one than the gap without.", "r²SCAN+U+rVV10 can choose the wrong magnetic order, or give one to a crystal that really has none."], "caution": "Some of these results are doubtful; see the notes after them.", "values": {"mean_surface_energy_J_per_m2": null, "ionisation_energy_eV": null, "electron_affinity_eV": null}, "structure": {"cell": {"a": 5.752, "b": 9.037, "c": 10.891, "alpha": 92.43, "beta": 92.36, "gamma": 97.21}, "sites": [["K", "1a", -0.0027, 0.0049, -0.003], ["Mn", "1a", 0.6181, 0.0968, 0.7326], ["H", "1a", 0.0656, 0.0039, 0.6996], ["H", "1a", 0.0844, 0.6407, 0.9173], ["H", "1a", 0.1377, 0.6528, 0.7157], ["H", "1a", 0.1423, 0.0216, 0.2883], ["H", "1a", 0.1585, 0.2713, 0.3025], ["H", "1a", 0.2701, 0.3443, 0.0066], ["H", "1a", 0.3975, 0.3648, 0.8149], ["H", "1a", 0.4405, 0.4218, 0.1883], ["H", "1a", 0.4835, 0.9571, 0.9577], ["H", "1a", 0.5043, -0.0106, 0.3936], ["H", "1a", 0.523, 0.3284, 0.4207], ["H", "1a", 0.463, 0.1324, 0.9658], ["H", "1a", 0.7054, 0.4957, 0.9132], ["H", "1a", 0.8357, 0.0858, 0.5025], ["H", "1a", 0.8011, 0.491, 0.6389], ["H", "1a", 0.9078, 0.7943, 0.5909], ["C", "1a", 0.2671, 0.0739, 0.5169], ["C", "1a", 0.303, 0.2167, 0.2678], ["C", "1a", 0.4292, 0.3013, 0.1663], ["C", "1a", 0.4975, 0.0923, 0.4499], ["C", "1a", 0.5049, 0.223, 0.3657], ["C", "1a", 0.6127, 0.7616, 0.7022], ["C", "1a", 0.6755, 0.2579, 0.1806], ["C", "1a", 0.738, 0.4366, 0.8268], ["C", "1a", 0.7788, 0.5484, 0.7274], ["C", "1a", 0.8719, 0.8036, 0.6893], ["C", "1a", 0.9555, 0.3576, 0.8464], ["C", "1a", 0.9758, 0.6788, 0.7549], ["O", "1a", 0.0091, 0.7207, 0.8812], ["O", "1a", 0.0809, 0.0391, 0.4531], ["O", "1a", 0.1417, 0.4362, 0.8874], ["O", "1a", 0.2263, 0.0696, 0.2213], ["O", "1a", 0.2799, 0.0951, 0.6325], ["O", "1a", 0.3373, 0.2629, 0.0467], ["O", "1a", 0.4676, 0.8482, 0.7046], ["O", "1a", 0.484, 0.0465, 0.9104], ["O", "1a", 0.5437, 0.3293, 0.7896], ["O", "1a", 0.5605, 0.6168, 0.7147], ["O", "1a", 0.6896, 0.1159, 0.5377], ["O", "1a", 0.7177, 0.2216, 0.2966], ["O", "1a", 0.8155, 0.2512, 0.1017], ["O", "1a", 0.9282, 0.9493, 0.7392], ["O", "1a", 0.9373, 0.2208, 0.8185], ["I", "1a", 0.2183, 0.5984, 0.4385], ["I", "1a", 0.498, 0.7347, 0.0816], ["I", "1a", 0.8716, 0.6737, 0.2626]], "relaxed_in": "r²SCAN+U+rVV10 (U = 1.7 eV on Mn)", "starting_structure": "a measured one from the Crystallography Open Database", "slab": {"atoms": 144, "thickness_A": 21.2, "surface_cell": {"a": 5.75, "b": 13.85, "gamma": 83.4}}}, "ground_state": {"method": "r²SCAN+U+rVV10", "program": "dft", "energy_above_hull_meV_per_atom": 160, "magnetic_order": "ferromagnetic", "kind_of_order_is_decided_in_this_method": false}, "notes_on_the_results": {"notes": ["As cut, the slab has an electric field inside, from a polar cut or from charge that passes between its sides, and it wasn't relaxed. Another termination of this face needn't have one. Such a field tilts a slab's levels, and makes its energy depend on its thickness. So its figures are unreliable, and none is given as a value.", "The remaining notes are on the crystal's structure and ground state.", "The magnetic order is undecided, since the lowest states are too close to rank with confidence."], "on_the_method": {"known_error": "None applies, since it gives no value."}}, "run_times": {"this_property": ["The learned potential PET-OMat, first guess at the structure, which DFT may not use (48 atoms): 45 s on 4 vCPUs (Intel Xeon).", "The learned potential PET-OMat, screening and relaxations of candidate slabs, 8 runs: from 14 s (at most 96 atoms) to 15 min (at most 200 atoms, 7 faces) on 16 vCPUs, summing to 55 min.", "r²SCAN+U+rVV10 single point, 19 runs (spin-polarised): from 24 s (48 atoms, 24 k-points) to 34 min (144 atoms, 50 k-points, cell with vacuum) on 16 vCPUs, summing to 2.2 h.", "r²SCAN+U+rVV10 single point with band energies (48 atoms, 12 k-points, bands at 1 k-point, spin-polarised): 20 s on 16 vCPUs (Intel Xeon).", "HSE06 single point with band energies (48 atoms, 12 k-points, bands at 3 k-points, spin-polarised): 2.3 min on 32 vCPUs (Intel Xeon).", "Together these used 52 vCPU-hours.", "These runs were for 8 cuts of its faces together."]}}